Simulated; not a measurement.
{"material": "amorphous SiO₂/largely crystalline HfO₂ with an oxide layer of 50% P and 50% Tc", "family": "dipole layers between amorphous silica and largely crystalline hafnia", "design": {"dopant": "P", "codopant": "Tc", "share": 50}, "added_cations_1e14_per_cm2": {"P": 3.63, "Tc": 3.63}, "method": "Learned potentials made this structure. NEP89 quenched the two films, and PET-MAD relaxed them, and then, with every mass set to 25 u, melted the middle of the stack at 5000 K, held it at 3200 K for 4.5 ps, cooled it to 1400 K in 9 ps and then to 100 K, and relaxed it. r²SCAN at 500 eV (PAW, Γ point, dipole correction) then relaxed it for up to 12 steps, towards 0.12 eV/Å. Atoms tagged 0 stayed where the potentials put them, and those tagged 2 moved as one body. The undoped stacks' and crystalline oxides' values were calculated beforehand in the DFT code, with the same PAW files. A threshold shift is the vacuum step of a blank, which is the same stack with a layer of HfO₂, less this stack's. In trials with P alone, no chain of bonds joined the silica to the hafnia in 3 of 16 cells. The shift of such a cell is that of two separate faces with the oxide between them, and not of a bonded gate stack. In trials with Tc alone, no chain of bonds joined the silica to the hafnia in 8 of 11 cells. The shift of such a cell is that of two separate faces with the oxide between them, and not of a bonded gate stack.", "check_against_measurements": "This method missed its check: for six elements, differences between mean shifts were 0.32 V off, where 0.25 was allowed and predicting no change gives 0.44. That supports a large change's direction, and not its size. The other quantities are unchecked. No measured shift was compared for P. No measured shift was compared for Tc.", "limits": "There is no silicon channel, gate metal or fixed charge, and the layer was put at the interface by hand. The potentials have no explicit long-range electrostatics. PET-MAD's energies favour large dipoles more than r²SCAN's do, so it probably exaggerates differences between layers. The slab's free faces can set its gap. The melt's height is fixed by an assumed volume for each oxide, which the added thickness mostly repeats.", "note": "This is one small glass. Its step scatters from glass to glass by 0.6 to 1.2 V, depending on the layer, so only the mean of many is a prediction. A state's shares are as the DFT code divides it among the atoms, and another division would give other shares.", "zero_of_the_shifts": "The blank only adds HfO₂ to HfO₂, which should shift nothing, yet its vacuum step lies 0.26 ± 0.05 V from that of the stack with no layer, for an unknown cause. So the zero of these shifts is unsure by about that much, and those from the blank were mostly more negative than the measured ones.", "left_out_of_the_mean_because": "the gap was under 0.2 eV", "r2SCAN": {"vacuum_step_hafnia_less_silica_eV": -1.15, "slab_gap_eV": 0.046, "highest_filled_state_shares": {"O": 0.95, "Si": 0.05, "Hf": 0.0, "P": 0.0, "Tc": 0.0}, "lowest_empty_state_shares": {"O": 0.48, "Si": 0.01, "Hf": 0.0, "P": 0.01, "Tc": 0.49}, "threshold_shift_V": 0.134, "largest_force_left_eV_per_angstrom": 0.119, "dopants": {"P": {"effective_coordination_number": 3.92, "oxygen_bond_angstrom": 1.537, "share_of_its_oxygens_on_Si": 0.19, "share_of_its_oxygens_on_Hf": 0.56}, "Tc": {"effective_coordination_number": 4.07, "oxygen_bond_angstrom": 1.752, "share_of_its_oxygens_on_Si": 0.11, "share_of_its_oxygens_on_Hf": 0.33}}, "Si_O_Si_bridges": 46, "oxygens_on_one_Si": 5, "O_O_bonds": 0}, "structure_from_the_learned_potentials": {"cell_angstrom": [10.5, 10.5, 31.0], "elements": "O Si O O O Si Si Si Si O O Si O O O O Si O O O O O O Si O Si O O O O O Si O O O O Si O O Si O O Si O Si Si O O O Si Si Si Si O Si Si O Si O O O Si Si O O O O O O O O O O Hf O O O Hf Hf Hf O O O Hf O O O O Hf Hf Hf Hf O Hf Hf O O O O O Hf Hf O O O Hf Hf Hf O O O O O O O Hf O O O O O O O Hf O O Hf Hf Hf O O Hf O O O O Hf O O O O O O Hf O O O O O O O O O O O O P P Tc Tc O O O O O P O O O O O Tc O P O Tc", "tags": "10011101111111000001100011010111011110101011100001010001110100000111000122221112212121111111212211222121222122221112111221121212211122112211221211111111111111111111111111111111", "positions_angstrom": [[5.336, 9.927, 11.96], [4.524, 10.298, 5.708], [1.972, 4.996, 6.254], [3.463, 0.14, 9.671], [1.218, 4.67, 10.216], [6.372, 0.18, 12.987], [3.104, 3.962, 6.824], [0.522, 5.687, 11.322], [5.976, 8.844, 10.893], [1.19, 8.856, 9.735], [7.752, 3.748, 12.624], [0.957, 9.738, 11.074], [3.132, 1.31, 12.106], [7.147, 2.862, 10.215], [4.598, 0.019, 7.346], [3.506, 0.895, 5.045], [0.924, 6.164, 6.719], [7.426, 4.479, 6.101], [9.435, 8.549, 8.418], [2.862, 2.644, 9.842], [7.544, 9.042, 10.716], [1.912, 10.171, 6.649], [0.801, 6.593, 8.288], [9.848, 1.529, 6.052], [1.78, 5.955, 12.36], [8.087, 5.218, 12.081], [3.828, 8.836, 5.484], [7.816, 10.043, 12.866], [4.62, 3.964, 6.157], [10.192, 5.981, 19.3], [4.437, 5.93, 13.285], [0.129, 7.754, 9.195], [3.237, 8.404, 8.002], [6.267, 1.729, 12.558], [7.234, 6.211, 13.065], [1.119, 0.782, 21.439], [2.666, 1.235, 10.514], [7.57, 10.186, 7.301], [8.732, 1.408, 11.688], [2.565, 8.672, 6.528], [10.024, 9.529, 11.725], [9.697, 3.078, 6.459], [7.512, 2.422, 11.753], [5.533, 7.448, 11.574], [5.744, 6.856, 13.048], [2.15, 1.126, 5.928], [9.974, 0.565, 7.365], [9.91, 5.659, 6.335], [6.497, 2.114, 6.688], [2.752, 4.243, 9.804], [7.138, 0.727, 6.118], [8.609, 10.256, 11.299], [8.919, 4.444, 6.807], [8.658, 4.427, 8.425], [4.135, 9.626, 8.631], [7.337, 4.238, 9.38], [5.324, 8.917, 9.426], [3.217, 5.172, 12.542], [6.092, 4.233, 8.303], [1.129, 0.793, 10.614], [2.488, 2.455, 6.824], [8.942, 10.105, 8.183], [6.124, 3.7, 6.76], [1.508, 7.546, 6.045], [8.492, 1.073, 5.273], [7.519, 5.38, 10.542], [8.873, 0.216, 9.653], [10.32, 6.924, 10.548], [3.309, 4.565, 8.289], [6.03, 0.002, 5.172], [0.724, 1.404, 5.195], [3.686, 4.825, 11.009], [3.538, 2.61, 24.137], [5.288, 3.727, 24.419], [0.041, 5.137, 23.937], [5.282, 5.098, 25.888], [7.331, 9.008, 20.312], [10.344, 2.265, 21.744], [8.627, 7.45, 19.628], [7.041, 1.144, 25.528], [7.039, 10.387, 23.946], [3.565, 1.963, 18.398], [1.787, 10.348, 25.9], [0.168, 9.314, 21.582], [7.036, 7.861, 24.129], [4.933, 8.875, 22.121], [3.387, 2.277, 21.396], [3.639, 6.68, 21.338], [7.257, 10.396, 21.728], [3.293, 0.309, 21.887], [0.047, 5.455, 21.608], [4.978, 1.961, 19.972], [3.526, 5.138, 23.937], [3.632, 4.148, 17.902], [8.792, 3.726, 24.422], [8.785, 5.101, 25.889], [10.128, 4.92, 16.664], [1.409, 3.746, 22.344], [8.794, 10.348, 25.898], [5.289, 10.349, 25.902], [5.286, 8.979, 24.429], [3.342, 4.394, 21.577], [3.535, 10.386, 23.945], [0.676, 7.455, 17.324], [0.041, 2.611, 24.139], [3.532, 6.389, 25.522], [1.789, 3.728, 24.425], [1.559, 6.929, 19.345], [0.04, 10.388, 23.941], [0.034, 7.862, 24.132], [5.292, 2.291, 25.948], [1.781, 7.541, 25.952], [10.186, 3.299, 19.977], [0.752, 7.284, 21.463], [1.457, 3.746, 18.086], [3.54, 1.142, 25.528], [1.384, 2.907, 15.166], [8.687, 6.302, 21.451], [4.218, 4.027, 19.83], [1.791, 2.291, 25.955], [5.286, 7.538, 25.95], [8.916, 3.858, 22.288], [9.923, 2.256, 17.418], [7.033, 6.391, 25.518], [2.854, 5.937, 18.165], [7.031, 5.137, 23.933], [6.154, 9.172, 18.578], [8.786, 8.979, 24.425], [0.04, 1.14, 25.529], [3.487, 1.632, 14.56], [7.659, 8.037, 18.014], [7.082, 4.981, 21.716], [7.042, 2.612, 24.134], [8.782, 7.541, 25.949], [10.141, 8.752, 19.755], [1.018, 0.848, 18.709], [1.784, 8.979, 24.425], [3.534, 7.862, 24.138], [5.786, 4.225, 17.838], [8.783, 1.106, 21.487], [1.785, 5.099, 25.899], [8.79, 2.292, 25.955], [8.834, 9.101, 22.389], [0.034, 6.393, 25.522], [6.205, 0.604, 19.002], [5.252, 9.065, 16.551], [6.078, 6.744, 21.726], [2.738, 10.49, 16.796], [5.705, 7.929, 14.325], [7.072, 5.677, 19.57], [1.196, 0.473, 14.097], [2.16, 9.436, 12.18], [5.495, 0.907, 21.709], [3.637, 9.317, 14.521], [3.775, 0.092, 19.94], [2.038, 9.23, 22.368], [4.883, 7.56, 21.24], [2.808, 3.066, 14.814], [2.697, 0.205, 13.52], [2.523, 0.172, 18.444], [3.673, 3.755, 15.882], [3.011, 3.816, 13.433], [8.256, 4.042, 18.127], [5.319, 4.088, 22.316], [2.257, 8.972, 18.951], [5.107, 9.169, 15.059], [5.849, 10.432, 14.54], [6.765, 3.363, 20.066], [1.787, 5.223, 20.484], [9.87, 7.114, 14.879], [9.72, 5.229, 12.177], [10.23, 3.679, 18.177], [4.98, 7.999, 19.75], [6.939, 4.329, 18.829], [1.851, 6.042, 15.228], [0.394, 6.392, 15.982]]}, "structure_after_r2SCAN": {"cell_angstrom": [10.5, 10.5, 31.0], "elements": "O Si O O O Si Si Si Si O O Si O O O O Si O O O O O O Si O Si O O O O O Si O O O O Si O O Si O O Si O Si Si O O O Si Si Si Si O Si Si O Si O O O Si Si O O O O O O O O O O Hf O O O Hf Hf Hf O O O Hf O O O O Hf Hf Hf Hf O Hf Hf O O O O O Hf Hf O O O Hf Hf Hf O O O O O O O Hf O O O O O O O Hf O O Hf Hf Hf O O Hf O O O O Hf O O O O O O Hf O O O O O O O O O O O O P P Tc Tc O O O O O P O O O O O Tc O P O Tc", "tags": "10011101111111000001100011010111011110101011100001010001110100000111000122221112212121111111212211222121222122221112111221121212211122112211221211111111111111111111111111111111", "positions_angstrom": [[5.31, 9.872, 11.929], [4.524, 10.298, 5.708], [1.972, 4.996, 6.254], [3.434, 0.124, 9.663], [1.176, 4.659, 10.199], [6.314, 0.165, 12.944], [3.104, 3.962, 6.824], [0.468, 5.68, 11.29], [5.96, 8.789, 10.866], [1.166, 8.83, 9.728], [7.717, 3.715, 12.612], [0.869, 9.754, 11.004], [3.118, 1.266, 12.049], [7.162, 2.84, 10.188], [4.598, 0.019, 7.346], [3.506, 0.895, 5.045], [0.924, 6.164, 6.719], [7.426, 4.479, 6.101], [9.435, 8.549, 8.418], [2.83, 2.655, 9.837], [7.535, 8.978, 10.755], [1.912, 10.171, 6.649], [0.801, 6.593, 8.288], [9.848, 1.529, 6.052], [1.733, 6.021, 12.294], [8.055, 5.186, 12.073], [3.828, 8.836, 5.484], [7.766, 10.045, 12.879], [4.62, 3.964, 6.157], [9.901, 5.895, 18.993], [4.369, 5.9, 13.262], [0.101, 7.73, 9.182], [3.237, 8.404, 8.002], [6.214, 1.702, 12.491], [7.175, 6.169, 13.045], [0.858, 0.716, 21.162], [2.63, 1.234, 10.465], [7.57, 10.186, 7.301], [8.702, 1.381, 11.695], [2.565, 8.672, 6.528], [9.985, 9.516, 11.727], [9.697, 3.078, 6.459], [7.483, 2.402, 11.727], [5.483, 7.387, 11.511], [5.688, 6.796, 12.985], [2.15, 1.126, 5.928], [9.974, 0.565, 7.365], [9.91, 5.659, 6.335], [6.497, 2.114, 6.688], [2.716, 4.254, 9.778], [7.138, 0.727, 6.118], [8.56, 10.23, 11.312], [8.919, 4.444, 6.807], [8.658, 4.427, 8.425], [4.135, 9.626, 8.631], [7.336, 4.227, 9.364], [5.341, 8.923, 9.399], [3.144, 5.206, 12.468], [6.092, 4.233, 8.303], [1.086, 0.798, 10.564], [2.488, 2.455, 6.824], [8.942, 10.105, 8.183], [6.124, 3.7, 6.76], [1.508, 7.546, 6.045], [8.492, 1.073, 5.273], [7.49, 5.358, 10.539], [8.835, 0.178, 9.669], [10.251, 6.909, 10.525], [3.309, 4.565, 8.289], [6.03, 0.002, 5.172], [0.724, 1.404, 5.195], [3.653, 4.863, 10.959], [3.223, 2.453, 23.851], [4.974, 3.57, 24.133], [-0.273, 4.98, 23.651], [4.967, 4.94, 25.602], [7.011, 8.89, 20.107], [10.064, 2.176, 21.47], [8.336, 7.363, 19.383], [6.726, 0.986, 25.242], [6.724, 10.23, 23.66], [3.249, 1.949, 18.187], [1.472, 10.19, 25.614], [-0.156, 9.293, 21.328], [6.721, 7.704, 23.843], [4.606, 8.761, 21.856], [3.105, 2.189, 21.118], [3.274, 6.61, 21.045], [6.977, 10.292, 21.5], [3.006, 0.206, 21.622], [-0.262, 5.374, 21.412], [4.716, 1.893, 19.718], [3.212, 4.98, 23.651], [3.336, 4.201, 17.743], [8.477, 3.568, 24.136], [8.47, 4.943, 25.603], [9.817, 5.016, 16.35], [1.1, 3.601, 22.062], [8.479, 10.191, 25.612], [4.974, 10.191, 25.616], [4.971, 8.821, 24.143], [3.031, 4.282, 21.336], [3.22, 10.229, 23.659], [0.451, 7.472, 17.121], [-0.274, 2.453, 23.853], [3.217, 6.232, 25.236], [1.474, 3.571, 24.139], [1.263, 6.903, 19.176], [-0.275, 10.231, 23.655], [-0.28, 7.705, 23.846], [4.977, 2.133, 25.662], [1.466, 7.384, 25.666], [9.873, 3.217, 19.662], [0.41, 7.201, 21.208], [1.15, 3.862, 17.817], [3.225, 0.984, 25.242], [1.171, 2.879, 14.925], [8.379, 6.166, 21.187], [3.962, 3.995, 19.603], [1.476, 2.133, 25.669], [4.972, 7.381, 25.664], [8.602, 3.713, 21.999], [9.68, 2.377, 17.05], [6.719, 6.234, 25.232], [2.632, 5.997, 18.005], [6.716, 4.979, 23.647], [5.89, 9.117, 18.405], [8.472, 8.821, 24.139], [-0.274, 0.982, 25.243], [3.278, 1.638, 14.421], [7.377, 7.99, 17.782], [6.76, 4.87, 21.447], [6.728, 2.454, 23.848], [8.467, 7.383, 25.663], [9.837, 8.67, 19.511], [0.721, 0.894, 18.385], [1.47, 8.821, 24.139], [3.219, 7.704, 23.852], [5.493, 4.185, 17.565], [8.576, 0.913, 21.226], [1.47, 4.941, 25.613], [8.475, 2.134, 25.669], [8.52, 8.945, 22.111], [-0.28, 6.235, 25.236], [5.949, 0.562, 18.757], [5.017, 8.991, 16.416], [5.71, 6.605, 21.462], [2.51, 10.419, 16.583], [5.63, 7.929, 14.21], [6.754, 5.643, 19.295], [1.086, 0.452, 13.982], [2.078, 9.489, 12.131], [5.218, 0.806, 21.443], [3.528, 9.296, 14.388], [3.514, 0.026, 19.661], [1.721, 9.13, 22.068], [4.543, 7.457, 20.965], [2.603, 3.101, 14.649], [2.619, 0.178, 13.455], [2.216, 0.164, 18.216], [3.457, 3.756, 15.709], [2.857, 3.804, 13.268], [7.977, 4.061, 17.842], [5.02, 3.932, 22.029], [1.872, 8.997, 18.778], [5.0, 9.131, 14.94], [5.72, 10.422, 14.478], [6.504, 3.309, 19.758], [1.446, 5.123, 20.246], [9.811, 7.23, 14.577], [9.687, 5.196, 12.162], [9.932, 3.746, 17.936], [4.664, 7.913, 19.49], [6.645, 4.306, 18.544], [1.696, 5.991, 15.119], [0.202, 6.443, 15.754]]}, "run_times": ["melt and quench of 2 cells with the learned potential PET-MAD, 64 runs (176 atoms): 3,109 to 8,227 s each on 4 vCPUs (AMD EPYC, Intel Xeon).", "r²SCAN relaxation, 126 runs (176 atoms): 161 to 2,006 s each on 16 vCPUs (AMD EPYC, Intel Xeon).", "HSE06 single point, 3 runs (176 atoms): 823 to 1,023 s each on 16 vCPUs (AMD EPYC)."]}